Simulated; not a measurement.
{"formula": "Ce3Pd3Bi4", "space_group": "I-43d", "property": "a calculation that gave no result", "of": "relaxed structure and ground state", "method": {"name": "r²SCANh", "program": "dft", "in_general": "The crystal is relaxed with density functional theory in a plane-wave PAW code, using r²SCANh, a hybrid of r²SCAN with a tenth of exact exchange, with spin. DFT starts from a learned potential's guess (PET-MAD or PET-OMat) where that lies near the starting structure, and from the starting structure too where the guess goes far. A few collinear magnetic orders are tried wherever a moment survives, and the relaxation keeps the starting symmetry unless such an order lowers it. All this is at 0 K, for perfectly ordered crystals, without zero-point energy, spin–orbit coupling, a Hubbard U or long-range dispersion forces. Here r²SCAN relaxes each crystal first and searches its magnetic orders. r²SCANh then relaxes it again on a coarser k-mesh, and its energy is corrected to the usual mesh by the change that r²SCAN shows between the two. That leaves an error of about 2 meV per atom in an insulator, and up to 20 in a metal. Where both functionals give a crystal no moments and a gap of over 0.15 eV, and r²SCAN shows that the coarser mesh displaces its structure, that is corrected in the same way."}, "notes": ["Its times may leave out other runs that it had begun."], "structure": {"relaxed_in": null, "starting_structure": "a calculated one from the Materials Project", "before_relaxation": {"space_group": "I-43d", "cell": {"a": 10.017}, "sites": [["Ce", "12a", 0.375, 0, 0.25], ["Pd", "12b", 0.875, 0, 0.25], ["Bi", "16c", 0.0849, 0.0849, 0.0849]]}}, "notes_on_the_results": {"notes": ["The electrons did not reach self-consistency."]}, "run_times": {"this_calculation": ["r²SCAN single point, 3 runs (20 atoms): from 68 s (4×4×4 k-mesh, light settings) to 2.6 min (4×4×4 k-mesh, spin-polarised, light settings) on 4 vCPUs (AMD EPYC), summing to 6.0 min.", "r²SCAN single point, 10 runs (spin-polarised): from 1.9 min (20 atoms, 4×4×4 k-mesh, light settings) to 24 min (40 atoms, 32 k-points, light settings) on 16 vCPUs, summing to 68 min.", "r²SCAN single point, 3 runs (spin-polarised): from 20 min (20 atoms, 6×6×6 k-mesh) to 2.4 h (40 atoms, 108 k-points) on 32 vCPUs, summing to 3.2 h.", "r²SCAN relaxation, 2 runs (20 atoms, spin-polarised): 3.8 min (5×5×5 k-mesh, 6 steps) and 41 min (6×6×6 k-mesh, 2 steps) on 16 vCPUs.", "r²SCAN relaxation, 3 runs (spin-polarised): from 27 min (20 atoms, 5×5×5 k-mesh, 5 steps) to 6.6 h (40 atoms, 48 k-points, 5 steps) on 32 vCPUs, summing to 7.5 h.", "r²SCAN relaxation, with its SCF unconverged, 3 runs (spin-polarised): from 10 min (20 atoms, 5×5×5 k-mesh) to 42 min (40 atoms, 48 k-points) on 16 vCPUs (AMD EPYC), summing to 72 min.", "r²SCAN single point, with its SCF unconverged (20 atoms, 6×6×6 k-mesh, spin-polarised): 22 min on 16 vCPUs (AMD EPYC).", "r²SCAN single point, with its SCF unconverged (40 atoms, 108 k-points, spin-polarised): 4.0 h on 32 vCPUs (Intel Xeon).", "r²SCAN single point, out of memory (40 atoms, 108 k-points, spin-polarised): 4 s on 32 vCPUs (Intel Xeon).", "r²SCANh single point, 3 runs (20 atoms, 2×2×2 k-mesh, spin-polarised): 6.5 to 81 min each on 16 vCPUs (AMD EPYC), summing to 2.3 h.", "PBEsol+U single point, with its SCF unconverged, 2 runs (20 atoms, 4 k-points, spin-polarised): 12 min each on 4 vCPUs (AMD EPYC).", "PBEsol+U single point, 8 runs (20 atoms, spin-polarised): from 45 s (2×2×2 k-mesh) to 12 min (4 k-points) on 4 vCPUs (AMD EPYC), summing to 47 min.", "PBEsol+U search for the lowest filling of the orbitals, 2 runs (20 atoms, spin-polarised, light settings): 1.8 min (4 k-points) and 2.5 min (2×2×2 k-mesh) on 4 vCPUs (AMD EPYC).", "r²SCANh single point, with its SCF unconverged, 3 runs (20 atoms, 2×2×2 k-mesh, spin-polarised): 2.5 to 14 min each on 16 vCPUs, summing to 26 min.", "r²SCANh relaxation, with its SCF unconverged, 2 runs (20 atoms, 2×2×2 k-mesh, spin-polarised): 4.0 to 5.8 min each on 16 vCPUs.", "Together these used 579 vCPU-hours."]}}